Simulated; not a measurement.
{"formula": "Cu2MgSnTe4", "space_group": "I-4", "property": "effective masses", "method": {"name": "r²SCAN+rVV10 without spin–orbit coupling or phonons, as the bare bands' conductivity masses, averaged over each edge's carriers at 300 K", "program": "The DFT code and BoltzTraP2 26.3.1"}, "notes": ["A carrier's mass is the harmonic mean over directions.", "The distance to the next band is the least at one k-point, among the states within 0.1 eV of the edge.", "Spin–orbit coupling on its heavy atoms can change the masses markedly.", "Spin–orbit coupling splits a degenerate valence top, and can make the holes' density-of-states mass lighter.", "Coordinates of k are in the reciprocal axes of the conventional cell.", "The remaining notes are on the crystal's structure and ground state.", "The ground state's two gaps alone don't show whether spin–orbit coupling has inverted the bands.", "r²SCAN+rVV10 puts Cu's and Ag's filled d levels too high, so such a compound's gap is typically 0.6 to 1.1 eV too narrow, and can close.", "With spin–orbit coupling a gap in r²SCAN+rVV10 is usually too narrow, unless the bands are inverted, so it needn't be nearer the real one than the gap without."], "caution": "Some of these results are doubtful; see the notes after them.", "values": {"electron_mass_mₑ": 0.23, "electron_masses_by_direction_mₑ": {"in the ab plane": 0.22, "along c": 0.26}, "electron_density_of_states_mass_mₑ": 0.38, "effective_density_of_conduction_states_at_300_K_per_cm3": 5.9e+18, "conduction_bottom_at": "zone-boundary point k = (0.5, 0.5, 0)", "distance_to_the_next_conduction_band_eV": 1.2, "hole_mass_mₑ": 0.54, "hole_masses_by_direction_mₑ": {"in the ab plane": 0.53, "along c": 0.58}, "hole_density_of_states_mass_mₑ": 1.4, "effective_density_of_valence_states_at_300_K_per_cm3": 4.4e+19, "valence_top_at": "Γ", "distance_to_the_next_valence_band_eV": 0.0}, "structure": {"cell": {"a": 6.178, "c": 12.358}, "sites": [["Cu", "2a", 0, 0, 0], ["Cu", "2c", 0, 0.5, 0.25], ["Mg", "2b", 0, 0, 0.5], ["Sn", "2d", 0, 0.5, 0.75], ["Te", "8g", 0.2196, 0.2509, 0.1233]], "relaxed_in": "r²SCAN+rVV10", "starting_structure": "a calculated one from the Open Quantum Materials Database"}, "ground_state": {"method": "r²SCAN+rVV10", "program": "dft", "energy_above_hull_meV_per_atom": 30, "magnetic_order": "none"}, "notes_on_the_results": {"notes": ["Two bands meet at the valence top.", "The gap of these bands, 0.21 eV, is well under HSE06's with spin–orbit coupling, 0.50, so a light band's mass is probably too light."], "on_the_method": {"known_error": "These bands' gap is far from HSE06's, which our tests don't cover, and a light band's mass can then be off by a factor of two or more."}}, "run_times": {"this_property": ["r²SCAN+rVV10 single point with band energies (8 atoms, 5×5×5 k-mesh, bands at 39 k-points): 19 s on 4 vCPUs (AMD EPYC).", "r²SCAN+rVV10 single point with band energies, 5 runs (8 atoms, 5×5×5 k-mesh): from 14 s to 20 s (both of those: bands at 320 k-points) on 16 vCPUs (AMD EPYC), summing to 83 s.", "BoltzTraP2, band interpolation and Boltzmann transport (8 atoms, 4 bands, 758 irreducible k-points): 24 s on 4 vCPUs (AMD EPYC).", "Together these used 25 vCPU-minutes."]}}